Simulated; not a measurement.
{"formula": "Rb3Np(PO4)2", "space_group": "C2/m", "property": "effective masses", "method": {"name": "r²SCAN without spin–orbit coupling or phonons, as the bare bands' conductivity masses, averaged over each edge's carriers at 300 K", "program": "The DFT code and BoltzTraP2 26.3.1"}, "notes": ["A carrier's mass is the harmonic mean over directions.", "The distance to the next band is the least at one k-point, among the states within 0.1 eV of the edge.", "A density-of-states mass is that of one band with both spins which would hold as many carriers.", "The moments are held in their order, which a real crystal may have lost at 300 K. Another order, even of nearly the same energy, can halve or double a heavy mass.", "Values are capped at 50 mₑ. A heavier mass is only rough, and the interpolation's noise can make it far too light.", "In reality an actinide's 5f bands are much changed by spin–orbit coupling and by correlation, which are left out, so the figures for any edge that is made of them are only a rough guide.", "Coordinates of k are in the reciprocal axes of the conventional cell.", "The remaining notes are on the crystal's structure and ground state.", "A partly filled 5f shell has several states in r²SCAN, and a calculation can end in one that is up to 0.1 eV per atom above the lowest, with another gap and another ranking of the magnetic orders. An order of the 5f electrons can distort a crystal far more here than it really does: in our tests it strained a cubic one by 3.5%.", "The ground state's moments on neptunium are the spins alone, without the orbital moments that spin–orbit coupling brings. The real moments on neptunium, and their order, may be quite different, or they may vanish.", "r²SCAN puts the filled 5f levels of neptunium too high and the empty ones too low, so the real gap may be much wider than r²SCAN's, as it was by 1.5 to 2 eV in our tests of three dioxides.", "r²SCAN can choose the wrong magnetic order, or give one to a crystal that really has none."], "caution": "Some of these results are doubtful; see the notes after them.", "values": {"electron_mass_mₑ": 16, "electron_masses_by_direction_mₑ": {"at 12° from the normal to the bc plane": 13, "along b": 15, "at 12° from c": 26}, "electron_density_of_states_mass_mₑ": 6.4, "effective_density_of_conduction_states_at_300_K_per_cm3": 4e+20, "conduction_bottom_at": "zone-boundary point k = (1, 0, −0.5)", "distance_to_the_next_conduction_band_of_its_spin_eV": 0.19, "distance_to_the_conduction_bottom_of_the_other_spin_eV": 0.36, "hole_mass_mₑ": 11, "hole_masses_by_direction_mₑ": {"along b": 3.9, "along a": "over 50", "along c": "over 50"}, "hole_density_of_states_mass_mₑ": 11, "effective_density_of_valence_states_at_300_K_per_cm3": 9.8e+20, "valence_top_at": "Γ", "distance_to_the_next_valence_band_of_its_spin_eV": 0.0, "distance_to_the_valence_top_of_the_other_spin_eV": "over 3"}, "structure": {"cell": {"a": 9.962, "b": 5.789, "c": 8.259, "beta": 91.05}, "sites": [["Rb", "2a", 0, 0, 0], ["Rb", "4i", 0.3138, 0, 0.2352], ["Np", "2c", 0, 0, 0.5], ["P", "4i", 0.3448, 0, 0.7262], ["O", "4i", 0.2213, 0, 0.6089], ["O", "4i", 0.2991, 0, 0.9005], ["O", "8j", 0.0683, 0.282, 0.3078]], "relaxed_in": "r²SCAN", "starting_structure": "a calculated one from the Alexandria database"}, "ground_state": {"method": "r²SCAN", "program": "dft", "energy_above_hull_meV_per_atom": 0, "magnetic_order": "ferromagnetic", "kind_of_order_is_decided_in_this_method": false}, "notes_on_the_results": {"notes": ["Holes, whose edge lies at Γ: 3.90 mₑ along b, 53 along a and 4000 along c, with a harmonic mean of 10.9. Their density-of-states mass, that of one band with both spins which would hold as many carriers as all their valleys do, is 11.5 mₑ. At the edge's own wavevector, the next band of its spin lies 0.04 eV lower. Among the states within 0.1 eV of the edge, that vertical distance falls to zero. The other spin's edge lies about 3.24 eV lower.", "HSE06 puts the conduction bottom at Γ, so the electrons' masses may differ from these.", "The gap of these bands, 1.72 eV, is well under HSE06's, 3.26, so their edges may be other states than the real ones, or have other shapes.", "The remaining notes are on the crystal's structure and ground state.", "The crystal's relaxation began in space group P-3m1 with 14 atoms in the primitive cell, and didn't keep that symmetry.", "The magnetic order is undecided, since the lowest states are too close to rank with confidence."], "on_the_method": {"known_error": "We have no test on magnets or on bands as narrow as its electrons' and holes', whose masses depend strongly on the functional, and whose real carriers often hop as small polarons."}}, "run_times": {"this_property": ["r²SCAN single point with band energies, 5 runs (14 atoms, 180 k-points, spin-polarised): from 20 s (bands at 72 k-points) to 1.8 min (bands at 295 k-points) on 16 vCPUs, summing to 4.7 min.", "BoltzTraP2, band interpolation and Boltzmann transport (14 atoms, 9 bands, 327 irreducible k-points): 6 s on 4 vCPUs (AMD EPYC).", "Together these used 76 vCPU-minutes."]}}